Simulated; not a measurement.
{"what": "The least recoil energy that knocks OH off a surface, as in sputtering and in the ion step of plasma atomic layer etching", "surface": "TiN(111), with a full layer of O in the places of the next N, and H on one O in three", "kick": "It's given to the group OH, led by its O, along the outward normal. All its atoms get the same velocity, whereas a real collision usually hits one. Of a recoil of the O alone, only 94% would be the motion of the group as a whole, so its threshold could be quite different.", "series": "Other records change the material, its ending, the modifier, its coverage, the kicked atoms or the angle.", "method": "Born–Oppenheimer molecular dynamics in plane-wave PAW DFT, with r²SCAN in VASP, a cutoff of 400 eV and no dipole correction. It has a shifted 2×2 mesh, Gaussian smearing of 0.2 eV, whose free energy it follows, and the PAW files H, N, O and Ti_pv.", "search": "The kicked atoms are given one common velocity, and the rest start still, at 0 K. Velocity Verlet moves them on VASP's forces, with no thermostat and a time step that keeps each move under about 0.1 Å. As bonds stretch, the electrons are solved again from spin-polarised starts, and a lower state is taken. A trial near the threshold then goes back to about where that state became the lower. The energy that it still gains is added to the outward motion of the kicked atoms and their ligands. A trial ends once the leading atom has turned back, or has come clear, with whatever it carries, by 2.5 Å more than the covalent radii's sum and at least 4 Å, or by 0.8 Å less once it's over the whole slab and pulled by under 0.2 eV/Å. One that does neither in 1.6 ps or 700 steps, or that nears the slab's next image, counts as not leaving. One that is clear counts as leaving if it has energy to spare. That is its kinetic energy along the normal, less the binding that remains and the numerical drift of the total energy, of which a hot molecule, or one with atoms that weren't kicked, is charged only its rise's share. The binding comes from the slab and the fragment calculated apart, each neutral and as it stands. Kicks are tried until one that takes it off and one that doesn't lie within 6%. That assumes that a stronger kick never does less, which can fail where the atom runs into others or can take them with it. Where that seemed likely, a weaker kick was tried too.", "limits": "This is one site and one direction, and counts only the first flight. What leaves is taken to be neutral, and the electrons stay in their lowest state that was found. Their total spin is free to change, which a real flight may be too quick for, and would then cost more. There are no vibrations, which would spread the threshold, and no spin–orbit coupling, which would lower it for a heavy open-shell atom. It isn't the ion energy at which sputtering begins, since an ion passes on only part of its energy, and that has to be turned outwards.", "check_against_measurements": "Three thresholds in r²SCAN were checked against electron-beam damage. A threshold's largest part is the energy to free an atom, which was checked by 24 elements' cohesive energies, without zero-point or spin–orbit terms. In r²SCAN those are a mean of 0.36 eV (6%) off, and the differences between elements 0.51 eV (25%), of which 94% have the right sign. The three thresholds meet the marks that were set beforehand, and those differences miss theirs, of 20%. Neither check has a surface of this sort, so it's unchecked.", "slab": "Ti₄₈H₄N₃₆O₂₄, over 93 Å². The slab was cut from the bulk crystal, with 7 atomic layers, of which 4 are Ti. The lowest 3 are held at the bulk's places. A held layer of O covers its back. The full, ordered layer is an idealised ending. Its lattice is r²SCAN+rVV10's, from our DFT code. Its free atoms were relaxed in r²SCAN in VASP, to a largest force of 0.04 eV/Å.", "threshold_in_r²SCAN": {"eV": 6.14, "between_eV": [6.094, 6.429], "found": "where the spare energy vanishes, by interpolation", "the_O_leaves_just_above_it_as": "OH", "ratio_to_the_frozen_removal_energy": 1.09}, "the_kicked_atoms": {"about": "In r²SCAN, before the kick. Bonds are judged by distance, up to 1.25 times the covalent radii's sum, but none is counted between a compound's cations, and only one for an H on a non-metal. Bader's charges scatter by about 0.1 e between like atoms.", "kicked_mass_Da": 17.0, "depth_of_the_O_under_the_highest_atom_Å": 0.97, "bonds_to_the_rest_Å": {"O–Ti": [2.13, 2.13, 2.13]}, "bonds_within_the_group_Å": {"O–H": [0.97]}, "Bader_charges_e": {"the_kicked_O": -1.37, "the_whole_group": -0.67, "mean_of_the_atoms_that_hold_it": {"Ti": 1.93}}}, "frozen_removal_energy": {"about": "The energy to take the kicked atoms far away with every atom frozen, theirs and the slab's, as single points on the r²SCAN structure. The slab and the free atoms are each neutral, and each the lowest that a few starting spins led to. The other methods start from r²SCAN's electronic states, and only rVV10 has long-range dispersion. Nothing relaxes, so it's more than a desorption energy.", "eV": {"r²SCAN": 5.62, "r²SCAN+rVV10": 5.76, "PBEsol": 5.81, "RPBE": 4.89}, "the_methods": "agree that it costs energy", "spread_eV": 0.92, "spread_%_of_r²SCAN's": 16.3, "moments_in_r²SCAN_μB": {"free OH": 1, "the slab that is left": 0.02}}, "trials_in_r²SCAN": [{"kick_eV": 6.094, "outcome": "OH comes clear, but would fall back", "after_fs": 106, "steps_calculated": 81, "highest_rise_of_the_group's_centre_Å": 3.06, "kinetic_energy_along_the_normal_eV": 0.09, "binding_that_remains_eV": 0.22, "spare_eV": -0.05, "gained_by_changes_of_spin_state_eV": 0.03, "drift_of_the_total_energy_%_of_the_kick": -1.4}, {"kick_eV": 6.429, "outcome": "OH leaves", "after_fs": 70, "steps_calculated": 53, "highest_rise_of_the_group's_centre_Å": 2.93, "kinetic_energy_along_the_normal_eV": 0.51, "binding_that_remains_eV": 0.24, "spare_eV": 0.29, "gained_by_changes_of_spin_state_eV": 0.03, "drift_of_the_total_energy_%_of_the_kick": -0.4}, {"kick_eV": 8.161, "outcome": "OH leaves", "after_fs": 44, "steps_calculated": 38, "highest_rise_of_the_group's_centre_Å": 2.92, "kinetic_energy_along_the_normal_eV": 2.4, "binding_that_remains_eV": 0.27, "spare_eV": 2.13, "gained_by_changes_of_spin_state_eV": 0.04, "drift_of_the_total_energy_%_of_the_kick": 0.0}], "the_slowest_flight_that_left": {"about": "In r²SCAN, after the kick of 6.429 eV. The rise, the kinetic energy and the pull are along the normal, for the centre of mass of the kicked atoms with any ligands that hung on them, less any that have broken away. Their moment is that within the PAW spheres, which hold only part of it.", "columns": ["fs", "rise_Å", "kinetic_energy_eV", "the_cell's_potential_energy_eV", "pull_back_eV_per_Å", "moment_μB"], "rows": [[6.5, 0.54, 5.21, 1.21, 3.74, 0.0], [14.21, 1.06, 3.18, 3.13, 3.54, 0.0], [23.2, 1.53, 1.77, 4.4, 2.4, 0.0], [36.7, 2.04, 0.94, 5.22, 0.96, 0.37], [53.2, 2.52, 0.62, 5.58, 0.37, 0.53]], "hardest_pull_eV_per_Å": 4.03, "at_a_rise_of_Å": 0.71, "as_OH_comes_clear": {"angle_from_the_normal_deg": 0, "kinetic_energy_of_its_sideways_motion_eV": 0.0, "kinetic_energy_of_its_rotation_and_vibration_eV": 0.0, "kinetic_energy_of_the_slab_eV": 0.11, "largest_move_of_an_atom_of_the_slab_Å": 0.22}}, "tests_of_the_method": {"The frozen removal energy in r²SCAN on a shifted 3×3 mesh": {"eV": 5.62, "difference_eV": 0.01, "difference_%": 0.2}}, "structure": {"about": "In Å, with atoms counted from 0.", "cell": [[10.347, 0.0, 0.0], [-5.174, 8.961, 0.0], [0.0, 0.0, 24.3]], "symbols": ["Ti", "Ti", "Ti", "Ti", "Ti", "Ti", "Ti", "Ti", "Ti", "Ti", "Ti", "Ti", "N", "N", "N", "N", "N", "N", "N", "N", "N", "N", "N", "N", "Ti", "Ti", "Ti", "Ti", "Ti", "Ti", "Ti", "Ti", "Ti", "Ti", "Ti", "Ti", "N", "N", "N", "N", "N", "N", "N", "N", "N", "N", "N", "N", "Ti", "Ti", "Ti", "Ti", "Ti", "Ti", "Ti", "Ti", "Ti", "Ti", "Ti", "Ti", "N", "N", "N", "N", "N", "N", "N", "N", "N", "N", "N", "N", "Ti", "Ti", "Ti", "Ti", "Ti", "Ti", "Ti", "Ti", "Ti", "Ti", "Ti", "Ti", "O", "H", "O", "O", "H", "O", "O", "O", "O", "H", "O", "O", "H", "O", "O", "O", "O", "O", "O", "O", "O", "O", "O", "O", "O", "O", "O", "O"], "positions": [[-1.725, 2.987, 2.95], [-1.725, 5.974, 2.95], [-4.312, 7.468, 2.95], [0.862, 1.494, 2.95], [0.862, 4.481, 2.95], [3.449, 0.0, 2.95], [3.449, 2.987, 2.95], [3.449, 5.974, 2.95], [0.862, 7.468, 2.95], [6.036, 1.494, 2.95], [6.036, 4.481, 2.95], [8.623, 0.0, 2.95], [0.0, 2.987, 4.17], [0.0, 5.974, 4.17], [-2.587, 7.468, 4.17], [2.587, 1.494, 4.17], [2.587, 4.481, 4.17], [5.174, 0.0, 4.17], [5.174, 2.987, 4.17], [5.174, 5.974, 4.17], [2.587, 7.468, 4.17], [7.761, 1.494, 4.17], [-2.587, 4.481, 4.17], [0.0, 0.0, 4.17], [-0.862, 1.494, 5.389], [-0.862, 4.481, 5.389], [-3.449, 5.974, 5.389], [1.725, 0.0, 5.389], [1.725, 2.987, 5.389], [-0.862, 7.468, 5.389], [4.312, 1.494, 5.389], [4.312, 4.481, 5.389], [1.725, 5.974, 5.389], [6.898, 0.0, 5.389], [6.898, 2.987, 5.389], [4.312, 7.468, 5.389], [0.86, 1.497, 6.624], [0.86, 4.478, 6.621], [-1.727, 5.978, 6.624], [-1.727, 8.958, 6.621], [3.453, 2.988, 6.624], [0.866, 7.468, 6.624], [6.034, 1.497, 6.624], [6.034, 4.478, 6.621], [3.447, 5.978, 6.624], [3.447, 8.958, 6.621], [-1.721, 2.988, 6.624], [-4.308, 7.468, 6.624], [5.172, 8.961, 7.854], [0.0, 2.989, 7.864], [7.759, 4.48, 7.854], [-2.586, 7.47, 7.864], [2.586, 1.492, 7.854], [-0.001, 5.973, 7.854], [-0.002, 8.961, 7.854], [5.174, 2.99, 7.864], [2.585, 4.48, 7.854], [2.587, 7.47, 7.864], [7.76, 1.492, 7.854], [5.173, 5.973, 7.854], [-3.443, 8.949, 9.09], [1.71, 2.987, 9.091], [-0.856, 4.469, 9.091], [-0.877, 7.468, 9.09], [4.316, 1.502, 9.089], [1.729, 5.983, 9.09], [1.731, 8.949, 9.091], [6.883, 2.987, 9.091], [4.318, 4.469, 9.091], [4.296, 7.468, 9.091], [-0.858, 1.502, 9.09], [-3.445, 5.983, 9.089], [5.96, 7.467, 10.278], [0.899, 1.429, 10.278], [8.547, 2.987, 10.278], [-1.688, 5.909, 10.278], [3.486, 0.066, 10.288], [0.9, 4.547, 10.288], [0.786, 7.467, 10.278], [6.072, 1.428, 10.278], [3.373, 2.986, 10.278], [3.486, 5.909, 10.278], [8.661, 0.066, 10.288], [6.074, 4.547, 10.288], [-2.59, 7.464, 11.419], [-2.592, 7.462, 12.385], [2.584, 1.489, 11.303], [-0.003, 2.984, 11.419], [-0.005, 2.981, 12.385], [-0.003, 5.97, 11.302], [-0.003, 8.957, 11.302], [2.583, 4.476, 11.302], [2.584, 7.464, 11.418], [2.581, 7.462, 12.385], [7.757, 1.489, 11.302], [5.171, 2.984, 11.418], [5.169, 2.98, 12.385], [5.171, 5.97, 11.303], [5.17, 8.957, 11.302], [7.757, 4.477, 11.302], [6.898, 2.987, 2.0], [6.898, 0.0, 2.0], [4.312, 7.468, 2.0], [4.312, 4.481, 2.0], [4.312, 1.494, 2.0], [1.725, 5.974, 2.0], [1.725, 2.987, 2.0], [1.725, 0.0, 2.0], [-0.862, 7.468, 2.0], [-0.862, 4.481, 2.0], [-0.862, 1.494, 2.0], [-3.449, 5.974, 2.0]], "held_atoms": [0, 1, 2, 3, 4, 5, 6, 7, 8, 9, 10, 11, 12, 13, 14, 15, 16, 17, 18, 19, 20, 21, 22, 23, 24, 25, 26, 27, 28, 29, 30, 31, 32, 33, 34, 35, 100, 101, 102, 103, 104, 105, 106, 107, 108, 109, 110, 111], "kicked_atoms": [84, 85], "direction_of_the_kick": [0, 0, 1], "moves_of_over_0.2_Å_by_the_end_of_the_trial_at_6.429_eV": {"Ti 72": [0.07, 0.0, 0.21], "Ti 75": [-0.04, 0.07, 0.21], "Ti 76": [-0.04, -0.07, 0.2], "O 84": [0.01, 0.01, 2.94], "H 85": [-0.04, -0.07, 2.93]}}, "run_times": ["r²SCAN relaxation in VASP (112 atoms): 3,045 s on 32 vCPUs (AMD EPYC).", "single point in VASP (r²SCAN), 7 runs (110 to 112 atoms): 672 to 3,361 s each on 32 vCPUs (AMD EPYC, Intel Xeon).", "single points of a free atom or molecule in VASP, in several spin states (r²SCAN), 4 runs (2 atoms): 43 to 50 s each on 16 vCPUs (AMD EPYC, Intel Xeon).", "a leg of a r²SCAN trajectory in VASP, 14 runs (112 atoms): 2,238 to 18,075 s each on 32 vCPUs (AMD EPYC, Intel Xeon).", "single points in VASP (r²SCAN, r²SCAN+rVV10, PBEsol, RPBE), 2 runs (110 to 112 atoms): 693 to 795 s each on 32 vCPUs (Intel Xeon).", "single points of a free atom or molecule in VASP, in several spin states (r²SCAN, r²SCAN+rVV10, PBEsol, RPBE) (2 atoms): 71 s on 16 vCPUs (AMD EPYC).", "r²SCAN single point in VASP, with Bader's charges by critic2 (112 atoms): 766 s on 32 vCPUs (AMD EPYC)."]}